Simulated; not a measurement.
{"formula": "TiPd5In2", "space_group": "I4/mmm", "property": "optical response and colour of a metal", "method": {"name": "r²SCAN", "program": "dft", "known_error": "In our tests on 21 metals, its reflectance near 633 nm missed the measured one by 4 percentage points in the median, but by 19 to 28 in copper, TiN and AuAl₂, and in an earlier test by 38 in VN."}, "notes": ["The spectrum is that of independent particles, without local fields or spin–orbit coupling. The free electrons' damping isn't calculated, but taken as 0.1 eV. The transitions between bands are smeared by 0.1 eV, and their lifetimes, which would smooth peaks and dips, are left out.", "A reflectance is a flat surface's at normal incidence, and the colour is that of its mirror reflection in daylight. They and ε are means over polarisations. The film is free-standing and has that mean ε, and the sunlight is AM1.5G. The sphere is far smaller than the wavelength, and a value for a range is a mean over photon energy.", "The lowest plasmon is taken as the first energy at which ε₁ rises through zero with an ε₂ under 2, or under 5 if that zero is sharp. The strongest peak of energy loss can lie far higher. Over 8 eV ε₁ often grazes zero, so the plasmon can be many eV wide, and another zero could have counted. Its energy hasn't been tested against measurement."], "structure": {"cell": {"a": 4.12, "c": 15.151}, "sites": [["Ti", "2a", 0, 0, 0], ["Pd", "2b", 0, 0, 0.5], ["Pd", "8g", 0, 0.5, 0.1198], ["In", "4e", 0, 0, 0.2555]], "relaxed_in": "r²SCAN", "starting_structure": "a calculated one from the Alexandria database"}, "values": {"unscreened_plasma_energy_of_free_electrons_eV": 3.44, "least_unscreened_plasma_energy_over_polarisations_eV": 2.97, "polarisation_of_plasmon_and_onset": "across c", "lowest_plasmon_eV": 10.51, "interband_onset_eV": null, "reflectance_percent": {"450 nm": 63, "550 nm": 68, "633 nm": 63, "650 nm": 62}, "permittivity_at_633_nm": {"ε1": 4.4, "ε2": 47}, "interband_ε2": {"0.5 eV": 26, "0.75 eV": 40, "1 eV": 40, "1.25 eV": 31, "1.5 eV": 31, "2 eV": 47, "3 eV": 15, "5 eV": 8.1}, "colour_CIELAB": {"L*": 85, "a*": -4, "b*": 2, "C*": 4}, "sunlight_absorbed_by_an_opaque_piece_percent": 38, "daylight_through_a_10_nm_film_percent": 10, "width_of_hyperbolic_range_eV": 0.0, "absorption_of_a_small_sphere_in_water_um2_per_um3": {"400 to 700 nm": 11, "700 to 1350 nm": 3.3}, "mean_interband_ε2_from_800_to_2500_nm": 35}, "ground_state": {"method": "r²SCAN", "program": "dft", "energy_above_hull_meV_per_atom": 56, "magnetic_order": "none"}, "notes_on_the_results": {"notes": ["The free electrons' plasma energy is 3.44 eV (3.6 across c and 3.0 along c). The plasmon is given for light polarised across c, where the crystal conducts best. That polarisation's ε₁ first rises through zero at 0.52 eV, but with an ε₂ of 43 that is too damped to count as a plasmon. The lowest zero that is sharp, or has little loss, is the plasmon at 10.51 eV.", "Up to 8 eV, the mean ε₂ of the transitions between bands has local peaks of 45 at 0.9 eV and 47 at 2.0 eV. For light polarised across c, the ε₂ of the transitions between bands is already over 1 at 0.3 eV, the lowest energy that is looked at, so no onset is given. A clear window, in which it stays under 1 just above the plasmon, is looked for only where the plasmon lies under 5 eV.", "At 633 nm, by axis, ε is 5.2 + 33i across c and 2.9 + 76i along c. Depending on the polarisation, it reflects 59% across c and 72% along c, a contrast of 13 points.", "The absorption of a small sphere of it in water has no strong, clear peak between 0.5 and 5 eV, but rises to 61 μm² per μm³ by 5 eV. The sphere's plasmon needs ε₁ near −3.5 and a small ε₂.", "From 1.98 eV to 2.11 eV, ε₁ is negative for one polarisation and positive for another, and that is the widest of several such stretches. But to count as hyperbolic it has to be larger in size than ε₂ in both, and no such range is 0.05 eV wide. Within that stretch it comes nearest at 2.01 eV, where ε is 3.8 + 33i across c and −8.3 + 73i along c."]}, "run_times": {"this_property": ["r²SCAN single point with independent-particle optics (8 atoms, 512 k-points, 134 bands, k·p interpolation between the k-points): 90 s on 4 vCPUs (AMD EPYC)."]}}